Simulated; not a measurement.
{"formula": "BaSr2S3", "space_group": "P-3m1", "property": "effective masses", "method": {"name": "r²SCAN+rVV10 without spin–orbit coupling or phonons, as the bare bands' conductivity masses, averaged over each edge's carriers at 300 K", "program": "The DFT code and BoltzTraP2 26.3.1", "known_error": "In our tests against HSE06 with spin–orbit coupling, r²SCAN's mean masses were 8% off for the electrons of 12 semiconductors and 13% off for the holes of nine, which were mostly too light."}, "notes": ["A carrier's mass is the harmonic mean over directions.", "The distance to the next band is the least at one k-point, among the states within 0.1 eV of the edge.", "The remaining notes are on the crystal's structure and ground state.", "The gap in r²SCAN+rVV10 is typically 20 to 30% too narrow, by our tests."], "values": {"electron_mass_mₑ": 0.44, "electron_masses_by_direction_mₑ": {"in the ab plane": 0.43, "along c": 0.46}, "electron_density_of_states_mass_mₑ": 1.1, "effective_density_of_conduction_states_at_300_K_per_cm3": 2.8e+19, "conduction_bottom_at": "M", "distance_to_the_next_conduction_band_eV": 1.64, "hole_mass_mₑ": 0.96, "hole_masses_by_direction_mₑ": {"in the ab plane": 0.94, "along c": 1.0}, "hole_density_of_states_mass_mₑ": 1.6, "effective_density_of_valence_states_at_300_K_per_cm3": 5e+19, "valence_top_at": "Γ", "distance_to_the_next_valence_band_eV": 0.0}, "structure": {"cell": {"a": 4.338, "c": 10.658}, "sites": [["Ba", "1a", 0, 0, 0], ["Sr", "2d", "1/3", "2/3", 0.3396], ["S", "1b", 0, 0, 0.5], ["S", "2d", "1/3", "2/3", 0.8206]], "relaxed_in": "r²SCAN+rVV10", "starting_structure": "a calculated one from the Open Quantum Materials Database"}, "ground_state": {"method": "r²SCAN+rVV10", "program": "dft", "energy_above_hull_meV_per_atom": 12, "magnetic_order": "none"}, "run_times": {"this_property": ["r²SCAN+rVV10 single point with band energies, 2 runs (6 atoms, 81 k-points): 8 s (bands at 47 k-points) and 10 s (bands at 50 k-points) on 4 vCPUs (AMD EPYC).", "r²SCAN+rVV10 single point with band energies, 4 runs (6 atoms, 81 k-points): from 5 s to 8 s (both of those: bands at 320 k-points) on 16 vCPUs (AMD EPYC), summing to 29 s.", "BoltzTraP2, band interpolation and Boltzmann transport (6 atoms, 5 bands, 519 irreducible k-points): 42 s on 4 vCPUs (AMD EPYC).", "Together these used 12 vCPU-minutes."]}}